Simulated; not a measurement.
{"formula": "In0.964La0.036P", "space_group": "F-43m", "property": "random alloy", "of": {"alloy": "In1-xLaxP", "x": 0.036}, "method": {"name": "r²SCAN+rVV10 on a special quasirandom cell of 110 atoms, at 0 K and without the entropy of mixing; the gap is HSE06's without spin–orbit coupling, self-consistent on one k-point, plus what a dense mesh adds in the end members, and with degenerate band edges averaged", "program": "The DFT code, and icet 4.0 for the arrangement", "known_error": "In our tests on 14 alloys of tetrahedral semiconductors, the gap (with spin–orbit coupling, where that was calculated) was on average 0.2 eV narrower than the measured one (mostly at low temperature)."}, "notes": ["The gap with spin–orbit coupling is HSE06's, less the 0.03 eV that the coupling takes from the end members' gaps in r²SCAN+rVV10, in proportion.", "In our tests two codes' mixing energies differed by up to 1.3 meV per atom, which here would be 0.07 eV in the interaction parameter.", "The cell holds only 2 La atoms, so it is a rough stand-in for a random alloy, above all for the bowing.", "The distances are means over each shared site's 4 nearest atoms."], "caution": "Some of these results are doubtful; see the notes after them.", "values": {"band_gap_eV": 1.48, "band_gap_with_spin_orbit_eV": 1.45, "gap_type": "direct", "valence_top_at": "Γ", "conduction_bottom_at": "Γ", "bowing_at_this_x_eV": 1.03, "end_members_gaps_in_this_structure_eV": {"InP": 1.42, "LaP": 2.1}, "mixing_energy_meV_per_atom": 14.9, "interaction_parameter_eV_per_shared_site": 0.853, "formation_energy_eV_per_atom": -0.371, "density_g_per_cm3": 4.71, "volume_Å3_per_atom": 25.84, "volume_above_vegards_law_percent": 0.1, "mean_nearest_neighbour_distances_Å": {"In–P": 2.55, "La–P": 2.81}}, "structure": {"cell": {"a": 5.913}, "sites": [[{"In": 0.964, "La": 0.036}, "4a", 0, 0, 0], ["P", "4c", 0.25, 0.25, 0.25]], "relaxed_in": "r²SCAN+rVV10", "starting_structure": "one between the relaxed InP and LaP, both begun in the structure of InP, which is a measured one from the Crystallography Open Database"}, "ground_state": {"method": "r²SCAN+rVV10", "program": "dft", "energy_above_hull_meV_per_atom": 35}, "notes_on_the_results": {"notes": ["The bowing is of the gap at Γ, which is 1.42 eV in InP and 4.12 in LaP.", "By a learned potential, LaP would distort in this structure and gain 4 meV per atom. Its energy and volume leave that out, while the alloy's cell was free to distort, so the mixing energy may be too low, and the departure from Vegard's law may be the distortion's.", "Among measured and predicted phases the hull is of InP (F-43m) and LaP (Fm-3m), and lies 20 meV per atom below the end members in this structure, from which the mixing energy is taken.", "The structure is the supercell's average, in InP's symmetry, and the atoms lie up to 0.28 Å from its sites. A learned potential took the relaxation's first steps, and DFT finished it.", "The formation energy is relative to fcc In, double hcp La and black P (measured enthalpies usually start from red P or else from white P, which lies higher)."]}, "run_times": {"this_property": ["r²SCAN+rVV10 single point, 2 runs (2 atoms): 4 s (9×9×9 k-mesh) and 11 s (6×6×6 k-mesh, spin-polarised) on 4 vCPUs (Intel Xeon).", "r²SCAN+rVV10 relaxation (2 atoms, 6×6×6 k-mesh, 4 steps): 11 s on 4 vCPUs (Intel Xeon).", "r²SCAN+rVV10 single point with band energies, 2 runs (2 atoms, 6×6×6 k-mesh): 3 s (bands at 45 k-points) and 11 s (bands at 8 k-points) on 4 vCPUs (Intel Xeon).", "The learned potential PET-MAD, first guess at the structure, which DFT may not use (2 atoms): 22 s on 4 vCPUs (AMD EPYC).", "r²SCAN+rVV10 single point, 4 runs (2 atoms): from 5 s (5×5×5 k-mesh, spin-polarised) to 10 s (440 k-points) on 4 vCPUs (AMD EPYC), summing to 29 s.", "r²SCAN+rVV10 relaxation, 4 runs (2 atoms): from 6 s (5×5×5 k-mesh, 4 steps) to 8 s (8×8×8 k-mesh, 3 steps) on 4 vCPUs (AMD EPYC), summing to 29 s.", "r²SCAN+rVV10 relaxation (110 atoms, 2×2×2 k-mesh, 4 steps): 2.1 min on 16 vCPUs (AMD EPYC).", "r²SCAN+rVV10 single point with band energies, 4 runs (2 atoms): from 4 s (5×5×5 k-mesh, bands at 24 k-points) to 6 s (55 k-points, bands at 4 k-points) on 4 vCPUs (AMD EPYC), summing to 20 s.", "r²SCAN+rVV10 single point with band energies (110 atoms, 1 k-point, bands at 5 k-points): 56 s on 16 vCPUs (AMD EPYC).", "The learned potential PET-MAD, relaxations of the shaken end members, with the choice of their supercell (110 atoms): 4.7 min on 4 vCPUs (AMD EPYC).", "HSE06 single point with band energies, 4 runs (2 atoms, bands at 4 k-points): from 8 s (5×5×5 k-mesh) to 9 s (7×7×7 k-mesh) on 16 vCPUs, summing to 33 s.", "icet and the learned potential PET-MAD, search for a special quasirandom structure, and its relaxation to start DFT from (110 atoms): 50 s on 4 vCPUs (AMD EPYC).", "r²SCAN+rVV10+SOC single point with band energies, 2 runs (2 atoms, 55 k-points, bands at 4 k-points): 8 to 11 s each on 4 vCPUs (AMD EPYC).", "HSE06 single point with unfolded bands (110 atoms, 1 k-point, bands at 2 k-points): 19 min on 32 vCPUs (AMD EPYC).", "Together these used 12 vCPU-hours.", "Its runs, timed or not, include those on its pure end members."]}}